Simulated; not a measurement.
{"formula": "Ag4SiO4", "space_group": "P4_2/n", "property": "Seebeck coefficient against doping and temperature", "of": {"carriers": "holes"}, "method": {"name": "Boltzmann equation at a constant relaxation time, on r²SCAN's bands with spin–orbit coupling", "program": "The DFT code and BoltzTraP2 26.3.1", "known_error": "In our tests on 18 doped crystals with gaps under 1 eV in r²SCAN, it missed 76 measured coefficients by 24 μV/K in the median, and nine in ten by under 100."}, "notes": ["BoltzTraP2 interpolated the bands from 79 k-points that symmetry leaves distinct, and misses further points near the edges by about 1 meV.", "Each mass is that of one parabolic band with as many holes and the same conductivity or Seebeck coefficient. Those are of the holes alone, and count the undoped crystal's own among them.", "The values without an axis are for grains of all orientations side by side.", "While one sign of carrier conducts, the coefficient depends on how the relaxation time changes with energy, and not on its length. The second set of values has scattering in proportion to the density of states, which in doped crystals missed measurements by more, nearly always falling short, and sometimes had the wrong sign.", "The highest power factor is sought among the dopings of 10¹⁷ to 10²¹ per cm³ that give the coefficient the carriers' own sign, and leave the Fermi level within 0.5 eV of the gap.", "Doping only moves the Fermi level in the static crystal's bands, which is crude at 10²¹ per cm³. Phonon drag and polarons are left out, and whether the crystal can be so doped or so heated isn't calculated.", "The remaining notes are on the crystal's structure and ground state.", "r²SCAN puts Cu's and Ag's filled d levels too high, so such a compound's gap is typically 0.8 to 1.5 eV too narrow, and can close."], "caution": "Some of these results are doubtful; see the notes after them.", "values": {"net_doping_per_cm3": [1e+18, 1e+19, 1e+20, 1e+21], "seebeck_coefficient_microvolt_per_K": {"300 K": [589, 391, 201, 64], "600 K": [680, 482, 287, 115], "900 K": [321, 526, 337, 152]}, "seebeck_coefficient_with_scattering_by_density_of_states_microvolt_per_K": {"300 K": [537, 340, 154, 24], "600 K": [619, 422, 228, 55], "900 K": [-181, 443, 276, 89]}, "seebeck_coefficient_by_axis_microvolt_per_K": {"a": {"300 K": [589, 391, 201, 66], "600 K": [681, 484, 289, 118], "900 K": [327, 529, 340, 155]}, "c": {"300 K": [589, 391, 200, 59], "600 K": [674, 477, 281, 106], "900 K": [304, 518, 329, 142]}}, "conductivity_over_relaxation_time_1e18_per_ohm_m_s": {"300 K": [0.02, 0.2, 2.0, 16], "600 K": [0.017, 0.17, 1.7, 14], "900 K": [0.022, 0.14, 1.3, 11]}, "conductivity_over_relaxation_time_by_axis_1e18_per_ohm_m_s": {"a": {"300 K": [0.022, 0.22, 2.2, 19], "600 K": [0.019, 0.19, 1.9, 16], "900 K": [0.025, 0.15, 1.5, 13]}, "c": {"300 K": [0.015, 0.15, 1.5, 12], "600 K": [0.013, 0.13, 1.3, 10], "900 K": [0.016, 0.1, 0.97, 7.8]}}, "undoped_seebeck_coefficient_microvolt_per_K": {"600 K": -240, "900 K": -228}, "undoped_seebeck_coefficient_with_scattering_by_density_of_states_microvolt_per_K": {"600 K": -683, "900 K": -504}, "undoped_seebeck_coefficient_by_axis_microvolt_per_K": {"a": {"600 K": -242, "900 K": -222}, "c": {"600 K": -232, "900 K": -246}}, "undoped_conductivity_over_relaxation_time_1e18_per_ohm_m_s": {"600 K": 0.00052, "900 K": 0.021}, "undoped_conductivity_over_relaxation_time_by_axis_1e18_per_ohm_m_s": {"a": {"600 K": 0.00058, "900 K": 0.024}, "c": {"600 K": 0.00038, "900 K": 0.016}}, "undoped_carriers_of_each_sign_per_cm3": {"600 K": 1e+16, "900 K": 4.8e+17}, "fermi_level_below_the_valence_band_top_eV": {"300 K": [-0.11, -0.05, 0.02, 0.15], "600 K": [-0.29, -0.17, -0.04, 0.13], "900 K": [-0.47, -0.31, -0.13, 0.08]}, "conductivity_mass_in_electron_masses": {"300 K": [1.4, 1.4, 1.4, 1.7], "600 K": [1.6, 1.6, 1.7, 2.0], "900 K": [2.1, 2.1, 2.1, 2.5]}, "seebeck_mass_in_electron_masses": {"300 K": [2.1, 2.1, 2.1, 2.2], "600 K": [2.1, 2.1, 2.1, 2.1], "900 K": [2.1, 2.1, 2.1, 2.1]}, "highest_power_factor_over_relaxation_time_1e10_W_per_m_K2_s": {"300 K": 8.7, "600 K": 20, "900 K": 26}, "doping_at_that_power_factor_per_cm3": {"300 K": 2e+20, "600 K": 5e+20, "900 K": 7e+20}, "seebeck_coefficient_at_that_power_factor_microvolt_per_K": {"300 K": 138, "600 K": 158, "900 K": 178}, "gap_of_these_bands_eV": 0.97}, "structure": {"origin_choice": 2, "cell": {"a": 7.415, "c": 4.758}, "sites": [["Ag", "8g", 0.0733, 0.6389, 0.208], ["Si", "2a", 0.25, 0.25, 0.25], ["O", "8g", 0.0794, 0.1871, 0.0549]], "relaxed_in": "r²SCAN", "starting_structure": "a measured one from the Crystallography Open Database"}, "ground_state": {"method": "r²SCAN", "program": "dft", "energy_above_hull_meV_per_atom": 0, "magnetic_order": "none"}, "notes_on_the_results": {"notes": ["The undoped crystal's own electrons and holes change the coefficient by 10 μV/K or more up to 10¹⁸ per cm³ at 900 K, and the second set's often at heavier doping and lower temperature too. Those values hang on the gap, and on giving electrons and holes the same relaxation time. r²SCAN usually makes a gap too narrow. HSE06 gives these bands a gap of 1.84 eV.", "The bands have a gap of 0.97 eV, against a gap of 0.97 eV without spin–orbit coupling.", "Within 0.3 eV of their top, the valence bands have maxima at Z (one valley, shared by 2 bands). Valleys with a barrier of under 15 meV between them count as one.", "The undoped values hang on the gap, and the coefficient above all on the assumption that electrons and holes have the same relaxation time. At 600 K they hold only for a perfect crystal, since a real one's defects can outnumber so few carriers. At 300 K the gap is too wide for the sums to give them."]}, "run_times": {"this_property": ["r²SCAN+SOC single point with band energies, 3 runs (18 atoms, 72 k-points): from 15 s (bands at 3 k-points) to 38 s (bands at 84 k-points) on 16 vCPUs (AMD EPYC), summing to 80 s.", "BoltzTraP2, band interpolation and Boltzmann transport (18 atoms, 10 bands, 79 irreducible k-points): 4 s on 4 vCPUs (AMD EPYC).", "BoltzTraP2, band interpolation and search for valleys (18 atoms, 10 bands, 79 irreducible k-points): 3 s on 4 vCPUs (AMD EPYC).", "Together these used 22 vCPU-minutes."]}}